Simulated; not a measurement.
{"formula": "Sc2Rh5Ge", "space_group": "Pbam", "property": "plasma frequency and Fermi velocity", "method": {"name": "r²SCAN", "program": "The DFT code and BoltzTraP2 26.3.1", "known_error": "In our tests on 28 metals, its plasma frequencies missed the measured ones by 13% in the median and were mostly too high, most of all in the magnets Fe and FeSn, at 1.7 and 2.6 times the measured."}, "notes": ["BoltzTraP2 interpolated the bands from 396 irreducible k-points. The sums over the Fermi surface are at 300 K, without spin–orbit coupling. The plasma frequency is Drude's, unscreened. All electrons are taken to have one mean free path λ, which isn't calculated. Correlations that make electrons heavier are left out."], "values": {"plasma_frequency_eV": 3.13, "rms_fermi_velocity_1e5_m_per_s": 3.18, "resistivity_times_mean_free_path_1e-16_ohm_m2": 17.1, "lowest_plasma_frequency_eV": 2.64, "highest_plasma_frequency_eV": 3.37, "resistivity_times_mean_free_path_along_best_axis_1e-16_ohm_m2": 13.5, "resistivity_times_mean_free_path_along_worst_axis_1e-16_ohm_m2": 26.2}, "structure": {"cell": {"a": 5.448, "b": 10.718, "c": 4.05}, "sites": [["Sc", "4g", 0.1762, 0.1399, 0], ["Rh", "2b", 0, 0, 0.5], ["Rh", "4g", 0.1818, 0.3931, 0], ["Rh", "4h", 0.0727, 0.745, 0.5], ["Ge", "2d", 0, 0.5, 0.5]], "relaxed_in": "r²SCAN", "starting_structure": "a calculated one from the Alexandria database"}, "ground_state": {"method": "r²SCAN", "program": "dft", "energy_above_hull_meV_per_atom": 0, "magnetic_order": "none"}, "notes_on_the_results": {"notes": ["The plasma frequency is 3.37 eV along c, 3.33 along a and 2.64 along b, with a root mean square of 3.13. On their own k-mesh, these sums have 0.55 states per eV and atom at the Fermi level.", "The resistivity times λ is 13.5 × 10⁻¹⁶ Ω m² along c, 15.8 along a and 26.2 along b, with a harmonic mean of 17.1."]}, "run_times": {"this_property": ["r²SCAN single point with band energies, 5 runs (16 atoms, 192 k-points): from 27 s (bands at 64 k-points) to 60 s (bands at 320 k-points) on 16 vCPUs (Intel Xeon), summing to 3.2 min.", "BoltzTraP2, band interpolation and Boltzmann transport, 3 runs (16 atoms): from 3 s (8 bands, 64 irreducible k-points) to 5 s (10 bands, 396 irreducible k-points) on 4 vCPUs (AMD EPYC), summing to 11 s.", "Together these used 53 vCPU-minutes."]}}